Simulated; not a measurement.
{"formula": "SrAg2In5", "space_group": "Immm", "property": "orbital make-up of the electronic states", "method": {"name": "r²SCAN, with Löwdin's projections of the states", "program": "our DFT code", "known_error": "In our tests on 61 crystals, our DFT code and VASP agreed within 0.05 eV on a centre and 1 point on a share nine times in ten, but another choice of orbitals often changes a share by 10 to 60% of itself, and typically moves a centre by 0.1 eV, or by 0.3 for an early metal's d and 0.7 for a metal's p."}, "notes": ["Our DFT code projects the states on free atoms' orbitals, made orthogonal by Löwdin's method, and our own script averages over energy, so counts and shares are approximate.", "A shell's centre is the mean energy of the middle 80% of its filled states, over all its element's atoms, and its marks are the means around their 10% and 90% points. Its count includes its share of the bonds, so a formally empty shell has one too.", "Energies are from the Fermi level, and states are counted down to −12 eV, or −17 for In 5s and In 5p. A shell may have gaps between its marks, so its centre is a mean and needn't be a level. Weight in a distant band can pull a mark far out, and the centre too.", "Densities of states are of both spins, and are converged to about 5%, except beside narrow peaks and in dips. Those at the Fermi level are averaged over about 0.1 eV, so beside a steep edge they take in its tail.", "The rest of the states lies in shells that aren't named, such as most elements' outer s, or in no orbital, as between the atoms. Most metals' empty p shells aren't projected on, so their neighbours' counts and shares take in part of that weight.", "The empty d shell of Sr is projected on for the shares, and not for the counts.", "The d shell of Sr is wide enough to take in part of the neighbours' states, so its weight at the Fermi level can be too high.", "These states are calculated without spin–orbit coupling, which would split In 5p."], "structure": {"cell": {"a": 4.453, "b": 8.169, "c": 11.058}, "sites": [["Sr", "2a", 0, 0, 0], ["Ag", "4j", 0.5, 0, 0.2439], ["In", "2d", 0.5, 0, 0.5], ["In", "8l", 0, 0.1913, 0.3548]], "relaxed_in": "r²SCAN", "starting_structure": "a calculated one from the Alexandria database"}, "values": {"filled_shells": {"Ag 4d": {"electrons_per_atom": 9.8, "centre_eV": -5.5, "lower_mark_eV": -6.2, "upper_mark_eV": -4.6}, "In 5s": {"electrons_per_atom": 1.2, "centre_eV": -5.46, "lower_mark_eV": -8.8, "upper_mark_eV": -1.5}, "In 5p": {"electrons_per_atom": 2.2, "centre_eV": -3.19, "lower_mark_eV": -7.4, "upper_mark_eV": -0.6}}, "states_at_the_fermi_level_per_eV_per_atom": 0.31, "mean_states_per_eV_per_atom_in_ranges_from_the_fermi_level": {"−1.5 to 0 eV": 0.37, "−0.3 to 0 eV": 0.31, "0 to 0.3 eV": 0.32, "0 to 1.5 eV": 0.35}, "shares_at_the_fermi_level_percent": {"In 5p": 57, "In 5s": 19, "Sr 4d": 11, "Ag 4d": 4, "the rest": 9}, "states_at_the_fermi_level_per_eV_per_atom_of_its_element": {"Sr 4d": 0.27, "Ag 4d": 0.048, "In 5s": 0.097, "In 5p": 0.29}}, "ground_state": {"method": "r²SCAN", "program": "our DFT code", "energy_above_hull_meV_per_atom": 21, "magnetic_order": "none"}, "notes_on_the_results": {"notes": ["Within 1.5 eV of the Fermi level the density of states, per eV and atom and averaged over about 0.1 eV, is highest (0.51) at the upper end of that range. Within 1.5 eV of the Fermi level it is lowest (0.26) at +0.60 eV."]}, "run_times": {"this_property": ["Our DFT code, r²SCAN single point with density of states, 2 runs (8 atoms, 9×9×9 k-mesh, 17×17×17 k-mesh for the density of states): 52 to 59 s each on 16 vCPUs (AMD EPYC).", "Of these, the runs added for the analysis of the shells (methods run: r²SCAN) used 16 vCPU-minutes.", "Of these, the runs added for the analysis of the Fermi level (methods run: r²SCAN) used 14 vCPU-minutes.", "A calculation may also rest on runs that weren't added for it."]}}